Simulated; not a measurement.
{"formula": "CdF2", "space_group": "Fm-3m", "property": "the elastic constants, and the bulk, shear and Young's moduli", "method": {"name": "small strains, starting from the crystal as relaxed in rVV10", "program": "VASP 6.6.1", "run_in": "rVV10", "as_run": ["VASP strained the relaxed crystal, in rVV10."], "in_general": "The cell is strained slightly along each independent direction, its atoms are relaxed, and the elastic constants are read from the stresses, in the ground state's own method and magnetic order. The moduli are Hill's means for a dense polycrystal at 0 K. They say how a perfect crystal gives at first, and nothing of when it yields or breaks. Our DFT code, VASP or ABINIT gives the forces and stresses, and our own scripts fit the constants to them. Outside our DFT code they also relax the atoms, and they correct VASP's stress for its cutoff."}, "notes": ["VASP strained the relaxed crystal, in rVV10."], "structure": {"cell": {"a": 5.459}, "sites": [["Cd", "4a", 0, 0, 0], ["F", "8c", 0.25, 0.25, 0.25]], "relaxed_in": "rVV10", "starting_structure": "a measured one from the Crystallography Open Database"}, "values": {"bulk_modulus_in_GPa": 104, "shear_modulus_in_GPa": 29, "Young's_modulus_in_GPa": 81}, "notes_on_the_results": {"notes": ["Elastic constants in GPa (atoms relaxed under strains of about 1%): C₁₁ = 172, C₁₂ = 69.4, C₄₄ = 19.9.", "A polycrystal, by Hill's mean: bulk modulus 104 GPa, shear modulus 29.4 GPa, Young's modulus 80.7 GPa, Poisson's ratio 0.37."]}, "run_times": {"this_calculation": ["The learned potential PET-OMat, finite-difference Hessian to precondition DFT's relaxation, 2 runs (3 atoms): 9 to 11 s each on 4 vCPUs (AMD EPYC).", "VASP, rVV10 relaxation in a fixed cell for the elastic constants, 2 runs (3 atoms, 432 k-points, 2 steps): 28 to 48 s each on 16 vCPUs (AMD EPYC).", "Together these used 22 vCPU-minutes."]}}